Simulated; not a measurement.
{"material": "amorphous SiO₂/largely crystalline HfO₂ with an oxide layer of 50% Sn and 50% Te", "family": "dipole layers between amorphous silica and largely crystalline hafnia", "design": {"dopant": "Sn", "codopant": "Te", "share": 50}, "added_cations_1e14_per_cm2": {"Sn": 3.63, "Te": 3.63}, "method": "Learned potentials made this structure. NEP89 quenched the two films, and PET-MAD relaxed them, and then, with every mass set to 25 u, melted the middle of the stack at 5000 K, held it at 3200 K for 4.5 ps, cooled it to 1400 K in 9 ps and then to 100 K, and relaxed it. r²SCAN at 500 eV (PAW, Γ point, dipole correction) then relaxed it for up to 12 steps, towards 0.12 eV/Å. Atoms tagged 0 stayed where the potentials put them, and those tagged 2 moved as one body. The undoped stacks' and crystalline oxides' values were calculated beforehand in the DFT code, with the same PAW files. A threshold shift is the vacuum step of a blank, which is the same stack with a layer of HfO₂, less this stack's.", "check_against_measurements": "This method missed its check: for six elements, differences between mean shifts were 0.32 V off, where 0.25 was allowed and predicting no change gives 0.44. That supports a large change's direction, and not its size. The other quantities are unchecked. No measured shift was compared for Sn. No measured shift was compared for Te.", "limits": "There is no silicon channel, gate metal or fixed charge, and the layer was put at the interface by hand. The potentials have no explicit long-range electrostatics. PET-MAD's energies favour large dipoles more than r²SCAN's do, so it probably exaggerates differences between layers. The slab's free faces can set its gap. The melt's height is fixed by an assumed volume for each oxide, which the added thickness mostly repeats.", "note": "This is one small glass. Its step scatters from glass to glass by 0.6 to 1.2 V, depending on the layer, so only the mean of many is a prediction. A state's shares are as the DFT code divides it among the atoms, and another division would give other shares.", "zero_of_the_shifts": "The blank only adds HfO₂ to HfO₂, which should shift nothing, yet its vacuum step lies 0.26 ± 0.05 V from that of the stack with no layer, for an unknown cause. So the zero of these shifts is unsure by about that much, and those from the blank were mostly more negative than the measured ones.", "threshold_shift_of_all_cells_V": {"mean": -0.39, "standard_error": 0.078, "cells": 126, "mean_from_the_stack_with_no_layer": -0.134}, "r2SCAN": {"vacuum_step_hafnia_less_silica_eV": -0.199, "slab_gap_eV": 2.373, "highest_filled_state_shares": {"O": 0.94, "Si": 0.0, "Hf": 0.04, "Sn": 0.01, "Te": 0.01}, "lowest_empty_state_shares": {"O": 0.49, "Si": 0.02, "Hf": 0.01, "Sn": 0.18, "Te": 0.3}, "threshold_shift_V": -1.031, "largest_force_left_eV_per_angstrom": 0.071, "dopants": {"Sn": {"effective_coordination_number": 4.99, "oxygen_bond_angstrom": 2.027, "share_of_its_oxygens_on_Si": 0.18, "share_of_its_oxygens_on_Hf": 0.47}, "Te": {"effective_coordination_number": 3.25, "oxygen_bond_angstrom": 1.92, "share_of_its_oxygens_on_Si": 0.08, "share_of_its_oxygens_on_Hf": 0.54}}, "Si_O_Si_bridges": 46, "oxygens_on_one_Si": 4, "O_O_bonds": 0}, "structure_from_the_learned_potentials": {"cell_angstrom": [10.5, 10.5, 30.0], "elements": "O Si O O Si Si O O O O O Si O Si O Si O O Si O O O O Si Si O Si O Si O Si O O O Si Si O O Si O O O Si O Si O Si Si Si O O O Si Si O O O Si O O O O O O O Si O O O O O O O O O Hf Hf O O O O O O O O Hf O O O O O O O Hf O O O O O O Hf Hf O O O O Hf O Hf Hf O O O Hf Hf O O O O Hf O O O Hf O Hf O O O Hf Hf Hf O Hf O Hf O Hf Hf Hf Hf O O Hf O O Sn Sn O Te O O O Te O Sn Te O O Te O O O O Sn O O O", "tags": "100000110010011000101101101111001010101110010001001100001110001000001010212211122222122112221212211112211111122111121221112122222222221111221111111111111111111111111111", "positions_angstrom": [[8.275, 9.569, 9.799], [5.124, 1.172, 6.395], [5.323, 3.706, 8.733], [8.865, 1.651, 6.098], [7.66, 2.62, 6.617], [10.136, 1.412, 7.068], [5.501, 3.114, 18.929], [3.659, 0.981, 10.292], [8.237, 4.099, 6.365], [4.528, 6.225, 8.739], [2.015, 9.544, 13.555], [8.641, 9.618, 8.225], [7.549, 8.554, 5.374], [4.21, 3.093, 13.136], [3.014, 2.632, 12.154], [0.167, 6.698, 8.759], [8.772, 8.165, 7.523], [3.753, 8.69, 9.2], [2.932, 10.113, 9.652], [9.89, 0.076, 7.947], [10.409, 4.186, 10.504], [5.352, 1.882, 12.983], [0.75, 8.021, 7.963], [9.566, 7.29, 11.682], [1.03, 9.629, 12.284], [2.434, 0.303, 8.259], [7.173, 8.902, 10.786], [8.088, 7.983, 11.76], [2.889, 2.429, 10.566], [3.27, 3.95, 9.986], [5.025, 7.752, 8.784], [9.002, 6.321, 5.555], [6.236, 1.908, 10.486], [10.246, 2.674, 8.097], [9.403, 1.572, 12.076], [6.013, 2.256, 8.93], [3.501, 3.615, 14.498], [3.163, 4.462, 7.336], [10.451, 2.749, 9.719], [1.209, 4.691, 12.893], [6.272, 10.017, 11.606], [3.552, 1.296, 6.015], [1.809, 5.321, 7.034], [10.492, 1.406, 17.579], [9.44, 5.14, 6.583], [1.423, 5.681, 8.587], [2.34, 0.419, 6.649], [10.323, 4.43, 12.144], [8.935, 7.883, 5.915], [7.305, 10.165, 7.501], [1.86, 9.663, 10.827], [9.71, 3.034, 12.75], [4.047, 4.688, 8.728], [1.264, 8.144, 6.414], [5.156, 1.198, 8.033], [0.493, 4.634, 6.313], [6.164, 7.941, 9.934], [6.388, 1.159, 11.916], [9.371, 1.794, 10.459], [9.471, 5.82, 8.061], [0.996, 1.225, 6.244], [10.416, 8.448, 5.51], [9.427, 5.798, 12.314], [2.024, 6.709, 6.167], [6.22, 2.295, 5.905], [6.49, 9.203, 6.452], [7.465, 2.416, 8.221], [5.609, 8.139, 7.308], [10.136, 7.162, 10.176], [2.268, 9.375, 6.127], [1.401, 2.131, 10.064], [5.518, 10.246, 5.718], [4.468, 5.009, 24.576], [5.628, 5.058, 20.754], [6.952, 10.258, 22.809], [8.427, 3.258, 24.196], [1.472, 1.768, 19.122], [7.752, 9.283, 17.501], [7.548, 1.708, 17.181], [1.702, 3.255, 22.81], [4.47, 8.507, 24.573], [6.949, 3.259, 22.813], [9.675, 3.267, 22.608], [4.47, 1.508, 24.573], [5.716, 5.109, 17.372], [5.837, 5.009, 23.103], [4.428, 10.26, 22.616], [3.085, 5.026, 20.853], [3.166, 6.276, 18.649], [1.702, 6.755, 22.812], [2.028, 1.503, 24.623], [9.722, 1.51, 24.562], [0.366, 8.393, 21.013], [0.589, 5.006, 23.095], [10.392, 9.506, 18.669], [7.282, 8.51, 24.624], [2.027, 5.003, 24.625], [0.317, 3.499, 19.076], [9.238, 0.439, 15.47], [2.984, 1.532, 20.626], [9.572, 9.451, 16.78], [0.592, 8.504, 23.093], [4.424, 6.76, 22.618], [5.559, 8.549, 21.019], [0.284, 6.359, 18.697], [5.535, 7.24, 18.877], [6.648, 1.434, 18.98], [0.146, 1.436, 20.749], [9.526, 6.769, 20.38], [0.592, 1.504, 23.092], [7.283, 1.507, 24.623], [8.336, 8.373, 20.68], [3.067, 6.511, 13.305], [9.659, 9.99, 20.514], [4.238, 3.244, 20.46], [2.028, 8.506, 24.624], [7.926, 0.158, 19.854], [6.951, 6.758, 22.814], [1.705, 10.256, 22.807], [1.733, 5.002, 19.377], [3.148, 8.513, 20.19], [0.547, 4.897, 15.956], [9.721, 5.011, 24.569], [9.497, 3.472, 20.559], [9.722, 8.507, 24.564], [8.428, 6.756, 24.197], [4.422, 3.264, 22.618], [9.675, 6.759, 22.608], [7.28, 5.008, 24.626], [3.173, 3.254, 24.202], [8.428, 10.257, 24.194], [5.84, 1.508, 23.102], [9.678, 10.259, 22.608], [3.175, 10.254, 24.2], [2.512, 0.009, 18.695], [6.957, 4.782, 18.902], [5.444, 10.243, 18.931], [4.32, 6.778, 20.471], [3.174, 6.754, 24.202], [5.84, 8.509, 23.101], [4.163, 10.298, 20.473], [5.548, 1.501, 20.961], [0.401, 5.116, 21.006], [6.966, 8.655, 19.2], [7.885, 1.232, 12.536], [9.531, 7.606, 16.031], [2.04, 5.056, 14.661], [2.704, 8.593, 15.177], [7.897, 2.906, 19.629], [9.184, 2.159, 16.378], [4.49, 9.259, 14.445], [5.781, 7.188, 12.884], [0.01, 0.421, 12.392], [2.012, 8.697, 18.354], [3.673, 8.563, 17.088], [4.543, 6.636, 17.167], [4.377, 6.186, 12.064], [2.898, 6.571, 15.75], [1.279, 9.244, 16.416], [6.151, 8.417, 14.39], [5.946, 7.196, 15.734], [8.37, 5.131, 20.61], [5.007, 4.441, 12.523], [0.12, 8.276, 12.394], [9.604, 5.961, 17.075], [8.519, 4.382, 17.484], [8.159, 6.754, 18.678], [2.772, 3.306, 18.858]]}, "structure_after_r2SCAN": {"cell_angstrom": [10.5, 10.5, 30.0], "elements": "O Si O O Si Si O O O O O Si O Si O Si O O Si O O O O Si Si O Si O Si O Si O O O Si Si O O Si O O O Si O Si O Si Si Si O O O Si Si O O O Si O O O O O O O Si O O O O O O O O O Hf Hf O O O O O O O O Hf O O O O O O O Hf O O O O O O Hf Hf O O O O Hf O Hf Hf O O O Hf Hf O O O O Hf O O O Hf O Hf O O O Hf Hf Hf O Hf O Hf O Hf Hf Hf Hf O O Hf O O Sn Sn O Te O O O Te O Sn Te O O Te O O O O Sn O O O", "tags": "100000110010011000101101101111001010101110010001001100001110001000001010212211122222122112221212211112211111122111121221112122222222221111221111111111111111111111111111", "positions_angstrom": [[8.309, 9.529, 9.792], [5.124, 1.172, 6.395], [5.323, 3.706, 8.733], [8.865, 1.651, 6.098], [7.66, 2.62, 6.617], [10.136, 1.412, 7.068], [5.703, 2.721, 18.423], [3.651, 0.957, 10.283], [8.237, 4.099, 6.365], [4.528, 6.225, 8.739], [2.271, 9.431, 13.321], [8.641, 9.618, 8.225], [7.549, 8.554, 5.374], [4.442, 2.915, 13.148], [3.219, 2.634, 12.129], [0.167, 6.698, 8.759], [8.772, 8.165, 7.523], [3.753, 8.69, 9.2], [2.93, 10.1, 9.637], [9.89, 0.076, 7.947], [10.262, 4.152, 10.446], [5.438, 1.61, 13.004], [0.75, 8.021, 7.963], [9.617, 7.248, 11.705], [1.109, 9.571, 12.219], [2.434, 0.303, 8.259], [7.211, 8.822, 10.752], [8.127, 7.918, 11.731], [2.927, 2.429, 10.576], [3.284, 3.945, 9.974], [5.025, 7.752, 8.784], [9.002, 6.321, 5.555], [6.245, 1.854, 10.476], [10.246, 2.674, 8.097], [9.454, 1.459, 12.028], [6.013, 2.256, 8.93], [3.679, 3.446, 14.468], [3.163, 4.462, 7.336], [10.447, 2.712, 9.714], [1.205, 4.494, 12.732], [6.265, 9.905, 11.521], [3.552, 1.296, 6.015], [1.809, 5.321, 7.034], [10.679, 0.93, 17.158], [9.44, 5.14, 6.583], [1.423, 5.681, 8.587], [2.34, 0.419, 6.649], [10.268, 4.349, 12.089], [8.935, 7.883, 5.915], [7.305, 10.165, 7.501], [1.804, 9.622, 10.712], [9.642, 2.951, 12.684], [4.047, 4.688, 8.728], [1.264, 8.144, 6.414], [5.156, 1.198, 8.033], [0.493, 4.634, 6.313], [6.206, 7.875, 9.889], [6.441, 1.011, 11.864], [9.422, 1.677, 10.411], [9.471, 5.82, 8.061], [0.996, 1.225, 6.244], [10.416, 8.448, 5.51], [9.455, 5.757, 12.331], [2.024, 6.709, 6.167], [6.22, 2.295, 5.905], [6.49, 9.203, 6.452], [7.465, 2.416, 8.221], [5.609, 8.139, 7.308], [10.171, 7.13, 10.192], [2.268, 9.375, 6.127], [1.418, 2.184, 10.116], [5.518, 10.246, 5.718], [4.713, 4.615, 24.083], [5.846, 4.637, 20.273], [7.198, 9.864, 22.316], [8.672, 2.864, 23.703], [1.683, 1.377, 18.695], [7.864, 9.007, 16.916], [7.803, 1.406, 16.689], [1.948, 2.861, 22.317], [4.715, 8.113, 24.08], [7.195, 2.865, 22.32], [9.92, 2.873, 22.115], [4.716, 1.114, 24.08], [5.87, 4.694, 16.845], [6.083, 4.615, 22.61], [4.673, 9.866, 22.123], [3.295, 4.632, 20.352], [3.361, 5.88, 18.16], [1.948, 6.361, 22.319], [2.273, 1.109, 24.13], [9.968, 1.116, 24.069], [0.597, 8.028, 20.508], [0.834, 4.611, 22.602], [10.464, 9.044, 18.21], [7.527, 8.115, 24.131], [2.272, 4.609, 24.132], [0.501, 3.094, 18.571], [9.466, 0.148, 14.994], [3.206, 1.151, 20.178], [9.758, 9.128, 16.324], [0.837, 8.11, 22.6], [4.669, 6.366, 22.125], [5.793, 8.177, 20.512], [0.488, 5.984, 18.26], [5.81, 6.758, 18.449], [6.854, 1.036, 18.469], [0.352, 1.052, 20.276], [9.75, 6.421, 19.917], [0.838, 1.11, 22.599], [7.528, 1.113, 24.13], [8.532, 8.007, 20.239], [3.252, 5.989, 12.646], [9.841, 9.616, 20.046], [4.448, 2.852, 19.978], [2.273, 8.112, 24.131], [8.123, -0.246, 19.323], [7.197, 6.364, 22.321], [1.95, 9.862, 22.314], [1.924, 4.596, 18.872], [3.377, 8.087, 19.734], [0.904, 4.762, 15.734], [9.966, 4.616, 24.076], [9.689, 3.108, 20.068], [9.968, 8.113, 24.071], [8.674, 6.362, 23.704], [4.668, 2.869, 22.125], [9.92, 6.365, 22.115], [7.526, 4.614, 24.133], [3.418, 2.86, 23.709], [8.674, 9.862, 23.701], [6.085, 1.113, 22.609], [9.924, 9.865, 22.115], [3.42, 9.86, 23.706], [2.641, -0.42, 18.342], [7.113, 4.359, 18.389], [5.631, 9.863, 18.433], [4.556, 6.356, 20.016], [3.42, 6.36, 23.709], [6.086, 8.114, 22.608], [4.399, 9.909, 20.007], [5.779, 1.1, 20.447], [0.613, 4.715, 20.512], [7.204, 8.266, 18.702], [7.953, 1.026, 12.441], [9.679, 7.302, 15.518], [2.267, 4.893, 14.331], [3.016, 8.498, 14.931], [8.092, 2.51, 19.148], [9.468, 1.808, 15.957], [4.832, 9.206, 14.4], [5.931, 7.064, 12.994], [0.134, 0.392, 12.356], [2.196, 8.262, 18.022], [3.856, 8.217, 16.84], [4.748, 6.263, 16.744], [4.924, 5.849, 11.953], [3.307, 6.438, 15.145], [1.464, 8.888, 16.067], [6.489, 8.341, 14.414], [6.268, 7.039, 15.648], [8.577, 4.776, 20.022], [5.442, 4.146, 12.627], [0.155, 8.252, 12.41], [9.767, 5.706, 16.655], [8.687, 4.108, 16.997], [8.431, 6.532, 18.162], [2.979, 2.897, 18.39]]}, "run_times": ["melt and quench of 2 cells with the learned potential PET-MAD, 64 runs (168 atoms): 2,907 to 5,144 s each on 4 vCPUs (AMD EPYC).", "r²SCAN relaxation, 128 runs (168 atoms): 144 to 926 s each on 16 vCPUs (AMD EPYC, Intel Xeon).", "HSE06 single point, 4 runs (168 atoms): 432 to 620 s each on 16 vCPUs (AMD EPYC)."]}